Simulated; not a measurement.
{"series": "GaSe-type GaInSe₂ (Se–In–Ga–Se from the bottom) on one layer, antiparallel, on a common lattice", "what_changes": "the lower layer", "about": "These values are gathered from the members' own records, and the series may have further members that aren't given here. A pair of members is compared in the methods that have both. The methods disagree on it if two put it in opposite orders, each by more than any stated margin, and it's otherwise too close to tell if one is within that margin. Signs are counted likewise. A percentage is null where the mean size is within the margin. Agreement between methods doesn't show that they're right.", "quantities": [{"quantity": "the barrier to sliding out of the lower hollow, in meV per cell"}, {"quantity": "the binding energy, in meV/Å²"}, {"quantity": "the spacing in the lower hollow, in Å", "methods_and_checks": ["Plane-wave PAW DFT in VASP, for free-standing layers with static nuclei, each in its method's own structure. Any values in HSE06 or the RPA are instead single points on the r²SCAN+rVV10 structures. Each layer's type of structure is assumed, and it may never have been made in that form. r²SCAN+rVV10's steps are 10% off measured ones in bilayers and 20% in thicker stacks, for BN and dichalcogenides. It puts MoS₂'s above those of WS₂, MoSe₂ and WSe₂, where the one study of all four puts it lowest. Barriers, binding energies and gaps weren't checked against measurements, and the one wall's width that was is 51% too large. "], "members": [{"member": "GaSe-type GaInSe₂ (Se–Ga–In–Se from the bottom)", "note": "Its own record lists a doubt.", "r²SCAN+rVV10": 3.212, "LDA": 2.992}, {"member": "SnSe₂", "r²SCAN+rVV10": 3.165, "LDA": 2.889}, {"member": "ZrSe₂", "r²SCAN+rVV10": 3.142, "LDA": 2.896}], "agreement": {"margin": 0.005, "all methods": {"on_each_member's_sign": {"agree": 3, "disagree": 0}, "on_each_pair's_order": {"agree": 1, "disagree": 1, "too_close_to_tell": 1}}, "LDA against r²SCAN+rVV10": {"on_each_member's_sign": {"agree": 3, "disagree": 0}, "on_each_pair's_order": {"agree": 2, "disagree": 1}, "mean_difference": -0.247, "mean_absolute_difference_as_percent_of_the_mean_size": 7.8, "mean_absolute_difference_in_changes_between_members_as_percent_of_their_mean_size": 80.0}}}, {"quantity": "the gap in the hollow that is lower in r²SCAN+rVV10, in eV", "methods_and_checks": ["Plane-wave PAW DFT in VASP, for free-standing layers with static nuclei, each in its method's own structure. Any values in HSE06 or the RPA are instead single points on the r²SCAN+rVV10 structures. Each layer's type of structure is assumed, and it may never have been made in that form. r²SCAN+rVV10's steps are 10% off measured ones in bilayers and 20% in thicker stacks, for BN and dichalcogenides. It puts MoS₂'s above those of WS₂, MoSe₂ and WSe₂, where the one study of all four puts it lowest. Barriers, binding energies and gaps weren't checked against measurements, and the one wall's width that was is 51% too large. "], "members": [{"member": "GaSe-type GaInSe₂ (Se–Ga–In–Se from the bottom)", "note": "Its own record lists a doubt.", "r²SCAN+rVV10": 1.556, "LDA": 1.1, "HSE06": 1.938}, {"member": "SnSe₂", "r²SCAN+rVV10": 0.966, "LDA": 0.608, "HSE06": 1.361}, {"member": "ZrSe₂", "r²SCAN+rVV10": 0.951, "LDA": 0.416, "HSE06": 1.322}], "agreement": {"margin": 0.02, "all methods": {"on_each_member's_sign": {"agree": 3, "disagree": 0}, "on_each_pair's_order": {"agree": 2, "disagree": 0, "too_close_to_tell": 1}}, "LDA against r²SCAN+rVV10": {"on_each_member's_sign": {"agree": 3, "disagree": 0}, "on_each_pair's_order": {"agree": 2, "disagree": 0, "too_close_to_tell": 1}, "mean_difference": -0.45, "mean_absolute_difference_as_percent_of_the_mean_size": 38.8, "mean_absolute_difference_in_changes_between_members_as_percent_of_their_mean_size": 29.3}, "HSE06 against r²SCAN+rVV10": {"on_each_member's_sign": {"agree": 3, "disagree": 0}, "on_each_pair's_order": {"agree": 2, "disagree": 0, "too_close_to_tell": 1}, "mean_difference": 0.383, "mean_absolute_difference_as_percent_of_the_mean_size": 33.1, "mean_absolute_difference_in_changes_between_members_as_percent_of_their_mean_size": 4.0}}}, {"quantity": "the size of the change in the potential's step between the two hollow stackings, in mV", "methods_and_checks": ["Plane-wave PAW DFT in VASP, for free-standing layers with static nuclei, each in its method's own structure. Any values in HSE06 or the RPA are instead single points on the r²SCAN+rVV10 structures. Each layer's type of structure is assumed, and it may never have been made in that form. r²SCAN+rVV10's steps are 10% off measured ones in bilayers and 20% in thicker stacks, for BN and dichalcogenides. It puts MoS₂'s above those of WS₂, MoSe₂ and WSe₂, where the one study of all four puts it lowest. Barriers, binding energies and gaps weren't checked against measurements, and the one wall's width that was is 51% too large. "], "members": [{"member": "SnSe₂", "r²SCAN+rVV10": 46.0, "LDA": 89.8, "HSE06-D3(BJ)": 40.5}, {"member": "ZrSe₂", "r²SCAN+rVV10": 61.8, "LDA": 113.1, "HSE06-D3(BJ)": 53.9}], "agreement": {"margin": 1.0, "all methods": {"on_each_member's_sign": {"agree": 2, "disagree": 0}, "on_each_pair's_order": {"agree": 1, "disagree": 0}}, "LDA against r²SCAN+rVV10": {"on_each_member's_sign": {"agree": 2, "disagree": 0}, "on_each_pair's_order": {"agree": 1, "disagree": 0}, "mean_difference": 47.5, "mean_absolute_difference_as_percent_of_the_mean_size": 88.2, "mean_absolute_difference_in_changes_between_members_as_percent_of_their_mean_size": 47.5}, "HSE06-D3(BJ) against r²SCAN+rVV10": {"on_each_member's_sign": {"agree": 2, "disagree": 0}, "on_each_pair's_order": {"agree": 1, "disagree": 0}, "mean_difference": -6.7, "mean_absolute_difference_as_percent_of_the_mean_size": 12.4, "mean_absolute_difference_in_changes_between_members_as_percent_of_their_mean_size": 15.2}}}]}